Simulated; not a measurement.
{"formula": "Cu5As", "space_group": "Cmmm", "property": "orbital make-up of the electronic states", "method": {"name": "r²SCAN, with Löwdin's projections of the states", "program": "our DFT code", "known_error": "In our tests on 61 crystals, our DFT code and VASP agreed within 0.05 eV on a centre and 1 point on a share nine times in ten, but another choice of orbitals often changes a share by 10 to 60% of itself, and typically moves a centre by 0.1 eV, or by 0.3 for an early metal's d and 0.7 for a metal's p."}, "notes": ["Our DFT code projects the states on free atoms' orbitals, made orthogonal by Löwdin's method, and our own script averages over energy, so counts and shares are approximate.", "A shell's centre is the mean energy of the middle 80% of its filled states, over all its element's atoms, and its marks are the means around their 10% and 90% points. Its count includes its share of the bonds, so a formally empty shell has one too.", "Energies are from the Fermi level, and states are counted down to −12 eV, or −17 for As 4s and As 4p. A shell may have gaps between its marks, so its centre is a mean and needn't be a level. Weight in a distant band can pull a mark far out, and the centre too.", "Densities of states are of both spins, and are converged to about 5%, except beside narrow peaks and in dips. Those at the Fermi level are averaged over about 0.1 eV, so beside a steep edge they take in its tail.", "The rest of the states lies in shells that aren't named, such as most elements' outer s, or in no orbital, as between the atoms. Most metals' empty p shells aren't projected on, so their neighbours' counts and shares take in part of that weight."], "structure": {"cell": {"a": 3.648, "b": 11.063, "c": 3.652}, "sites": [["Cu", "2a", 0, 0, 0], ["Cu", "4i", 0, 0.3282, 0], ["Cu", "4j", 0, 0.1683, 0.5], ["As", "2c", 0.5, 0, 0.5]], "relaxed_in": "r²SCAN", "starting_structure": "a calculated one from the Alexandria database"}, "values": {"filled_shells": {"Cu 3d": {"electrons_per_atom": 9.8, "centre_eV": -3.1, "lower_mark_eV": -4.6, "upper_mark_eV": -1.9}, "As 4s": {"electrons_per_atom": 1.8, "centre_eV": -11.51, "lower_mark_eV": -13.4, "upper_mark_eV": -2.9}, "As 4p": {"electrons_per_atom": 4.1, "centre_eV": -4.6, "lower_mark_eV": -7.5, "upper_mark_eV": -0.7}}, "states_at_the_fermi_level_per_eV_per_atom": 0.3, "mean_states_per_eV_per_atom_in_ranges_from_the_fermi_level": {"−1.5 to 0 eV": 0.43, "−0.3 to 0 eV": 0.33, "0 to 0.3 eV": 0.27, "0 to 1.5 eV": 0.23}, "shares_at_the_fermi_level_percent": {"Cu 3d": 33, "As 4p": 30, "As 4s": 2, "the rest": 35}, "states_at_the_fermi_level_per_eV_per_atom_of_its_element": {"Cu 3d": 0.12, "As 4s": 0.041, "As 4p": 0.55}}, "ground_state": {"method": "r²SCAN", "program": "our DFT code", "energy_above_hull_meV_per_atom": 34, "magnetic_order": "none"}, "notes_on_the_results": {"notes": ["Within 1.5 eV of the Fermi level the density of states, per eV and atom and averaged over about 0.1 eV, is highest (0.58) at −1.15 eV. Within 1.5 eV of the Fermi level it is lowest (0.18) at the upper end of that range."]}, "run_times": {"this_property": ["Our DFT code, r²SCAN single point with density of states (6 atoms, 10×10×10 k-mesh, 6,498-point k-mesh for the density of states): 22 s on 16 vCPUs (AMD EPYC)."]}}